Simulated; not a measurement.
{"formula": "BaAlH5", "space_group": "Pna2_1", "property": "lattice thermal conductivity", "of": {"temperature_K": 600}, "method": {"name": "the phonons' Boltzmann equation with three-phonon, four-phonon and isotope scattering, and wave-like tunnelling between branches, on forces from r²SCAN", "program": "The DFT code, phono3py 4.13 and FourPhonon 1.3, with our own scripts for the force constants", "known_error": "In our tests near 300 K, some in PBEsol, crystals that were too anharmonic for this method or had imaginary modes came out at 0.3 to 4 times the measured value."}, "notes": ["The crystal is taken as perfectly ordered, and any mixing of its elements on one kind of site, as in a solid solution, would usually lower the conductivity, and greatly if their masses differ widely.", "Wavevectors q are in the reciprocal axes of the conventional cell.", "The remaining notes are on the crystal's structure and ground state.", "The gap in r²SCAN is typically 20 to 30% too narrow, by our tests."], "caution": "Some of these results are doubtful; see the notes after them.", "values": {"conductivity_W_per_m_K": null}, "structure": {"cell": {"a": 9.171, "b": 7.039, "c": 5.084}, "sites": [["Ba", "4a", 0.1864, 0.1549, 0], ["Al", "4a", 0.0409, 0.6535, 0.0264], ["H", "4a", 0.0078, 0.5524, 0.3473], ["H", "4a", 0.0781, 0.7865, 0.7534], ["H", "4a", 0.0843, 0.8421, 0.2308], ["H", "4a", 0.1406, 0.3038, 0.5219], ["H", "4a", 0.2062, 0.5436, 0.0408]], "relaxed_in": "r²SCAN", "starting_structure": "a calculated one from the Materials Project"}, "ground_state": {"method": "r²SCAN", "program": "dft", "energy_above_hull_meV_per_atom": 0, "magnetic_order": "none"}, "notes_on_the_results": {"notes": ["The conductivity isn't settled, since at 600 K the calculated widths of its phonons are on average 10.1% of their frequencies, and we trust this perturbation theory only up to 8%. The fitted force constants give no imaginary phonon.", "The solution itself came to 1.55 W/(m K), as a mean over directions. That and the figures below may be far off, and count as no values. In our tests, crystals that were too anharmonic mostly came out at 0.4 to 0.9 times their measured conductivities, but CuI at 4 times. The force constants were fitted to the forces in 70 randomly displaced supercells, with Born charges found by perturbation theory with r²SCAN.", "By direction, the solution came to 1.45 W/(m K) along a, 1.43 along b and 1.76 along c.", "The heat capacity is 2.57 MJ/(m³ K). In displacements as large as classical thermal motion's, the cubic forces are 28% of the harmonic ones. The strongest bonds set that figure, which says little of a loosely held atom. Over all the modes, most of which carry little heat, the phonons' widths are on average 10.1% of their frequencies. Four-phonon collisions make 21% of the scattering of those that carry the heat.", "Half of the heat is carried by phonons below 46 cm⁻¹, and nine tenths below 246, in a spectrum that reaches 1745 and whose widest gap runs from 1058 to 1303. Half is carried by free paths of over 11 nm, in modes that hold 0.62% of the heat capacity. Half is carried by phonons that are faster than 2.2 km/s, and half by those that live longer than 4.8 ps. These medians follow whichever modes still carry the heat, so more scattering can raise them.", "By frequency, in steps of 100 cm⁻¹ from zero, the shares of the heat are 83, 5, 3, 1, 2, 1, 1 and 1%, with 4% above 800. By branch, counted from the lowest at each wavevector, the first 6 carry 25, 23, 19, 4, 1 and 2%, and the other 78 together 26%.", "These are the 8 modes with the largest shares of the heat on this mesh of 225 wavevectors, each with its number of equivalent wavevectors, its frequency, speed and lifetime, and their joint share: branch 3 at q = (0, 1/5, 0), ×2, 41 cm⁻¹, 4.0 km/s, 7.6 ps, 3.6%; branch 3 at q = (0, 0, 1/9), ×2, 33 cm⁻¹, 4.4 km/s, 9.1 ps, 3.5%; branch 2 at q = (1/5, 0, 1/9), ×4, 27 cm⁻¹, 2.4 km/s, 15 ps, 3.3%; branch 2 at q = (0, 1/5, 0), ×2, 25 cm⁻¹, 2.5 km/s, 18 ps, 3.3%; branch 1 at q = (0, 0, 1/9), ×2, 19 cm⁻¹, 2.6 km/s, 24 ps, 3.2%; branch 1 at q = (1/5, 0, 0), ×2, 21 cm⁻¹, 2.7 km/s, 20 ps, 3.0%; branch 3 at q = (1/5, 1/5, 0), ×4, 51 cm⁻¹, 3.3 km/s, 5.8 ps, 2.8%; branch 3 at q = (0, 1/5, 1/9), ×4, 51 cm⁻¹, 3.5 km/s, 4.8 ps, 2.6%. The modes nearest Γ also stand for the longer waves that the mesh misses, so their shares, and those of the lowest frequencies, depend on the mesh. The four-phonon rates are sampled at random, so the lifetime and share of a mode that is scattered mostly that way can be far off.", "It would be 17% higher without four-phonon scattering, the same with one isotope of each element, and the same by relaxation times. Tunnelling between modes gives 44% of it, or 0.68 W/(m K), which is left out of the shares of the heat above. Our own correction for the longest sound waves, which phono3py's mesh samples poorly, gives 10% of the conductivity. In grains of 100 nm, whose walls scatter every phonon, it is 1.42 W/(m K), or 92% as much. That includes 0.68 W/(m K) of tunnelling, which was calculated again with the walls' scattering added to the modes' widths. Of the heat in those grains, tunnelling aside, half is carried below 51 cm⁻¹ and nine tenths below 404, and the lowest three branches carry 62%. With tunnelling, the conductivity within such a grain is 1.33 W/(m K) along a, 1.31 along b and 1.63 along c. Tunnelling isn't calculated again for the mean values without four-phonon scattering and with one isotope of each element, but is held at 0.68 W/(m K).", "By the fitted force constants, the lowest optical mode at Γ is 56 cm⁻¹, with 99% of its kinetic energy on Ba; and the lowest mode of the waves that double the cell, at q = (1/2, 0, 0), is 45 cm⁻¹, moving the atoms mostly along b, with 90% of its kinetic energy on Ba. A mode can be low because its atoms are heavy, so these shares needn't show which atom is held most loosely.", "At 600 K its phonons are strongly damped. Heat then also shifts their frequencies, which is left out, and can change the value by a third or more. Hydrogen's zero-point motion is large, and its effect on the force constants is left out. In our test, r²SCAN gave LiH 1.5 times its measured conductivity, and NaH 3 times a pressed pellet's.", "A separate calculation of its harmonic spectrum, by frozen waves, found no imaginary mode at its own wavevectors."]}, "run_times": {"this_property": ["Drawing of randomly displaced supercells: 4 s on 4 vCPUs (AMD EPYC).", "r²SCAN single point, 74 runs: from 5 s (84 atoms, 8 k-points) to 23 s (140 atoms, 12 k-points) on 16 vCPUs (AMD EPYC), summing to 15 min.", "r²SCAN DFPT permittivity and Born charges with their ground state (28 atoms, 36 k-points, further k-points of its own for the field's response): 21 s on 16 vCPUs (AMD EPYC).", "phono3py and FourPhonon, phonon Boltzmann transport with three-phonon scattering and randomly sampled four-phonon processes, after a fit of force constants to given forces (28 atoms, 225 three-phonon q-points): 8.9 min on 16 vCPUs (AMD EPYC).", "Together these used 6.4 vCPU-hours."]}}